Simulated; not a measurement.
{"formula": "Au8In2Ga", "space_group": "Immm", "property": "Bader charges", "method": {"name": "r²SCAN, with Bader's analysis of the density", "program": "our DFT code", "known_error": "In our tests on over 100 crystals, our DFT code's and VASP's mean charges of an element differed by 0.01 e in the median, and by about 0.3 e at most, in perchlorates, where our DFT code's match a calculation with all the electrons."}, "notes": ["Sites are numbered by element in the order of the structure's list, and are given only where an element's atoms differ by 0.05 e or more.", "A Bader charge is not an oxidation state: in a salt it's usually smaller, and in an alloy it also counts how the atoms share the space.", "Our own script averages the atoms' charges, and gives any maximum of the density on a bond between two like atoms of a non-metal or metalloid to those atoms.", "Electrons between the atoms, as in an electride, count as an atom's unless the density has a maximum there.", "The values leave out spin–orbit coupling."], "caution": "The crystal's structure or ground state is in some doubt; see the notes after the results.", "values": {"mean_charges_e": {"Au": -0.34, "In": 0.93, "Ga": 0.82}, "charges_of_unlike_sites_e": {"Au1": -0.32, "Au2": -0.25, "Au3": -0.38}, "mean_basin_volumes_Å3": {"Au": 20.3, "In": 15.6, "Ga": 11.4}}, "structure": {"cell": {"a": 4.58, "b": 6.641, "c": 13.468}, "sites": [["Au", "4g", 0, 0.24, 0], ["Au", "4i", 0, 0, 0.1866], ["Au", "8l", 0, 0.2338, 0.3648], ["In", "4j", 0.5, 0, 0.3241], ["Ga", "2b", 0, 0.5, 0.5]], "relaxed_in": "r²SCAN", "starting_structure": "a calculated one from the Alexandria database"}, "ground_state": {"method": "r²SCAN", "program": "our DFT code", "energy_above_hull_meV_per_atom": 23, "magnetic_order": "none"}, "notes_on_the_results": {"notes": ["The remaining notes are on the crystal's structure and ground state.", "Started from a learned potential's guess instead, DFT relaxes the crystal into another form, with space group Immm and 19.02 Å³ per atom, which is 4 meV per atom lower."]}, "run_times": {"this_property": ["Our DFT code, r²SCAN single point with Bader charges (11 atoms, 432 k-points): 48 s on 4 vCPUs (AMD EPYC)."]}}